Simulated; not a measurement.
{"formula": "Zr5Si2Te", "space_group": "I4/mcm", "property": "surface energy and work function", "of": {"face": "(1 0 1)", "terminations": ["Si, with Zr at 0.40 Å beneath it as cut", "Zr, with Zr at 0.15 Å and Zr at 0.30 Å beneath it as cut"]}, "method": {"name": "r²SCAN on a slab", "program": "dft", "known_error": "In our r²SCAN tests, work functions were 0.2 eV too low on average and up to 0.7 (37 faces of 16 crystals), and five elements' mean surface energies within 21% of measurement; compounds' are untested."}, "notes": ["The surface stress is rough: in our test on one face of a metal, it went from 0.8 to 1.9 N/m with the mesh and the thickness.", "The cut breaks 28.9 Zr–Zr (3.20 to 3.72 Å), 13.5 Zr–Si (2.75 to 2.77 Å), 9.6 Zr–Te (2.98 to 3.25 Å) and 1.9 Si–Si (2.56 Å) bonds per nm², for the two new faces together.", "The slab's two sides differ, so its energy and stress are their means, and any pair of numbers is in the order of the terminations.", "The slab is bare and stoichiometric. A learned potential (PET-OMat) chose its cut and starting positions, from which r²SCAN relaxed it, with its middle held. A reconstruction may have been missed, and no other thickness was tried.", "The values leave out spin–orbit coupling."], "values": {"mean_surface_energy_J_per_m2": 1.94, "work_function_eV": [3.8, 3.38], "mean_tensile_surface_stress_averaged_over_directions_N_per_m": 1.5, "outer_atoms_move_out_from_slab_middle_A": [{"Si": -0.1}, {"Zr": -0.37}]}, "structure": {"cell": {"a": 7.035, "c": 12.981}, "sites": [["Zr", "4c", 0, 0, 0], ["Zr", "16l", 0.1649, 0.6649, 0.141], ["Si", "8h", 0.3712, 0.8712, 0], ["Te", "4a", 0, 0, 0.25]], "relaxed_in": "r²SCAN", "starting_structure": "a guess, made by putting other elements into another crystal's structure, and relaxing or resizing it with learned potentials", "slab": {"atoms": 32, "thickness_A": 12.4, "surface_cell": {"a": 7.04, "b": 8.18, "gamma": 115.5}}}, "ground_state": {"method": "r²SCAN", "program": "dft", "energy_above_hull_meV_per_atom": 0, "magnetic_order": "none"}, "notes_on_the_results": {"notes": ["Another cut of this face gives 1.99 J/m².", "Another cut of this face gives 1.95 J/m², as the mean of its two sides."]}, "run_times": {"this_property": ["The learned potential PET-OMat, first guess at the structure, which DFT may not use (16 atoms): 11 s on 4 vCPUs (Intel Xeon).", "The learned potential PET-OMat, screening and relaxations of candidate slabs, 3 runs (at most 112 atoms): from 50 s (1 face) to 2.9 min (13 faces) on 16 vCPUs, summing to 4.7 min.", "r²SCAN relaxation in a fixed cell, 7 runs (cell with vacuum): from 86 s (32 atoms, 36 k-points, 5 steps) to 8.7 min (96 atoms, 15 k-points, 6 steps) on 16 vCPUs (Intel Xeon), summing to 22 min.", "r²SCAN single point, 13 runs: from 35 s (16 atoms, 686 k-points) to 8.6 min (96 atoms, 28 k-points, cell with vacuum) on 16 vCPUs (Intel Xeon), summing to 31 min.", "Together these used 15 vCPU-hours.", "These runs were for 7 cuts of its faces together."]}}